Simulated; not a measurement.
{"formula": "K2CrOF5", "space_group": "Cmcm", "property": "electric field gradients and quadrupole couplings", "method": {"name": "r²SCAN+U (U = 1 eV on Cr)", "program": "dft", "known_error": "In our tests on 74 crystals, none a known magnet or with a U, 83 quadrupole couplings lay typically 10% from the measured ones, but small ones can be far off, and in four salts with nearly degenerate d orbitals Fe's Mössbauer splittings were mostly 1.6 to 3 times too large."}, "notes": ["The gradients are for atoms at rest. Vzz is the tensor's principal value of largest size. A coupling is the size of eQVzz/h, for the isotope's tabulated quadrupole moment Q (Stone, IAEA, INDC(NDS)-0833, 2021). A site's number counts its element's sites in the structure's order.", "The gradients are those of the magnetic state, whose order, uneven filling of the orbitals or slight distortion can give a site a gradient or an asymmetry that the structure's symmetry forbids. Where it makes a site's atoms differ, the largest is given. An NQR line leaves out the hyperfine field of that order, which would split it.", "The remaining notes are on the crystal's structure and ground state.", "In our tests on five chlorides and bromides, the gap in r²SCAN with a U was up to 1.5 eV too narrow. We have tested no fluoride, whose gap may be several eV too narrow.", "r²SCAN+U can choose the wrong magnetic order, or give one to a crystal that really has none."], "caution": "Some of these results are doubtful; see the notes after them.", "values": {"sites": {"K": {"Vzz_1e21_V_per_m2": -0.45, "asymmetry": 0.86, "Vzz_axis": "at 50° to its shortest bond (to F)", "isotope": "39K", "quadrupole_coupling_size_MHz": 0.656, "highest_NQR_line_MHz": 0.366}, "Cr": {"Vzz_1e21_V_per_m2": -0.84, "asymmetry": 0.95, "isotope": "53Cr", "quadrupole_coupling_size_MHz": 3.05, "highest_NQR_line_MHz": 1.74}, "O": {"Vzz_1e21_V_per_m2": -5.03, "asymmetry": 0.04, "isotope": "17O", "quadrupole_coupling_size_MHz": 3.11, "highest_NQR_line_MHz": 0.933}, "F1": {"Vzz_1e21_V_per_m2": 5.04, "asymmetry": 0.08}, "F2": {"Vzz_1e21_V_per_m2": 10.7, "asymmetry": 0.01}, "F3": {"Vzz_1e21_V_per_m2": 10.8, "asymmetry": 0.01}}}, "structure": {"cell": {"a": 8.482, "b": 7.763, "c": 8.202}, "sites": [["K", "8e", 0.217, 0, 0], ["Cr", "4c", 0, 0.2928, 0.25], ["O", "4c", 0, 0.4945, 0.25], ["F", "4c", 0, 0.0427, 0.25], ["F", "8f", 0, 0.2665, 0.0269], ["F", "8g", 0.2161, 0.265, 0.25]], "relaxed_in": "r²SCAN+U (U = 1 eV on Cr)", "starting_structure": "a calculated one from the Materials Project"}, "ground_state": {"method": "r²SCAN+U", "program": "dft", "energy_above_hull_meV_per_atom": 52, "magnetic_order": "antiferromagnetic", "kind_of_order_is_decided_in_this_method": false}, "notes_on_the_results": {"notes": ["Where the asymmetry is near 1, Vzz's sign and axis say little.", "The remaining notes are on the crystal's structure and ground state.", "The crystal's relaxation began in space group C2/c with 18 atoms in the primitive cell, and ended within 0.03 Å of the higher symmetry of space group Cmcm.", "The magnetic order is undecided, since the lowest states are too close to rank with confidence.", "The gap depends on the order: in r²SCAN+U and on the same k-points, another state, with a net moment of 1.0 μB per formula unit, has a gap that is 0.18 eV narrower.", "The electrons with a U may settle in several states, and this is the lowest that a search found in this cell."]}, "run_times": {"this_property": ["r²SCAN+U single point with electric field gradients (18 atoms, 150 k-points, spin-polarised): 50 s on 16 vCPUs (AMD EPYC)."]}}